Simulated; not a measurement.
{"property": "core-level binding energies and their shifts (XPS)", "surface": "bare NiAl(110)", "species": "Ti(OMe)4 (tetramethoxotitanium), adsorbed whole. Its Ti is bonded to 1 Ni of the surface; 3 of its O are each bonded to 1 Al of the surface.", "structure_from": "r²SCAN+rVV10 in our DFT code relaxed it, after a search with a learned potential. It's the lowest structure found in which the adsorbate stays whole, and its reactions, which may lead lower, weren't searched for. In that functional it lies at -2.57 eV from the clean slab and the free adsorbate.", "series": ["Core levels after adsorption of compounds of Ti on bare NiAl(110), changing the ligands", "Core levels after adsorption of Ti(OMe)4 on bare silicides and aluminides, changing the compound"], "slab": "The slab was cut from the bulk crystal, with 4 atomic layers. The lowest 2 are held at the bulk's places. Here its cell has 32 Ni, 32 Al, Ti, 4 C, 4 O and 12 H in all, on 0.92 nm², which makes 1.08 of the added species per nm².", "definition": "A binding energy is the energy that takes one electron out of that atom's core shell, with the other electrons relaxed and the nuclei held, as in the main line of an X-ray photoelectron spectrum (XPS). It counts from the Fermi level. For a shift from a gas, the clean face's work function is added. A shift is this line less the other, so that a positive one is a higher binding energy. Its initial-state part is the change in the depth of the shell's Kohn–Sham level without a hole, and its final-state part is the rest, which is negative where the hole is better screened. Satellites, multiplets and vibrations are left out.", "method": "Plane-wave PAW DFT in VASP 6.6.1, in r²SCAN, RPBE and PBEsol, all on that one structure, with a cutoff of 450 eV, real-space projectors, Gaussian smearing of 0.15 eV, a Γ-centred 3×3 mesh, and the Coulomb kernel cut off across the vacuum. The PAW files are Ni, Al_GW, Ti_sv, C, O and H. Each energy is the difference of two self-consistent total energies, with and without the hole (ΔSCF). The hole is spherical and has no spin, and the rest of the core is frozen. The runs have no spin. The electron goes to the Fermi level. Our own classical correction, for a charge and its mirror image with the calculated dipole, takes out the repulsion of the hole's periodic images. Charges are Bader's, from critic2, and count the hole's own. They're only a rough guide to a shift, since a hole makes its atom's basin swell, and the border between two atoms of one element moves easily. So a species' gain of Bader electrons overstates what the hole draws from the slab, most of all where its atom is bonded to the surface. A bond here is a distance within about 0.4 Å of the sum of two covalent radii.", "scale": "The calculation gives only differences, so each functional is made to match one measured line of each element, which no shift depends on: Ti 2p3/2 at 453.8 eV from the Fermi level in titanium (as given by the X-Ray Data Booklet); O 1s at 539.9 eV in H2O gas (as given by Ozaki et al., 2016); C 1s at 290.84 eV in CH4 gas (as given by Wang and Chong, 2025); Ni 2p3/2 at 852.8 eV from the Fermi level in NiAl (as given by Hsu et al., 1988); Al 2p3/2 at 72.7 eV from the Fermi level in aluminium (as given by Preobrajenski et al., 2021).", "known_errors": "Our lab check was on faces of metals, clean and with atoms or small molecules. r²SCAN missed 19 measured shifts of the substrate's own top atoms by 0.07 eV on average, or 20% of their mean size (RPBE by 0.06 eV and PBEsol by 0.06 eV), and by 0.1 at most, and had the right sign in 15 of the 15 of 0.2 eV or more. It missed 34 binding energies by 0.20 eV on average, or 0.05% (RPBE by 0.26 eV and PBEsol by 0.27 eV), and by 0.7 at most. In a change of those from one species or surface to another it missed by 0.29 eV, or 23% of the changes' mean size. That met our own marks. It had no case like this one, with such a species on this sort of substrate, so these values' errors may be larger. A transition metal's own line in a compound is less sure: r²SCAN missed 6 measured shifts of Ti, Cr, Fe and Co between gases by 0.45 eV on average, or 18% (HSE06 by 0.30 eV). The scale of Ti and Al is set in a metallic crystal, and carries over to other materials less well. On such scales r²SCAN's binding energies of gases were off from measurements by -0.1 to +0.1 eV for Sn, -1.2 to -0.3 eV for Ti, -1.1 to -0.3 eV for Cr, +0.3 to +0.4 eV for Fe and +0.2 to +0.9 eV for Co (at most 0.3%), and no other element was tested. A distance between such a line and another element's has that error too, and shifts between like compounds should be surer. On the molecules by which we chose the PAW files, r²SCAN's shifts differed on average from those of all-electron PySCF, whose whole core relaxes, by 0.09 eV for Ti (3%; 3 molecules; 0.10 eV in the final-state part alone), 0.03 eV for O (2%; 8 molecules; 0.05 eV in the final-state part alone), 0.05 eV for C (1%; 10 molecules; 0.03 eV in the final-state part alone), 0.08 eV for Ni (8%; 3 molecules; 0.23 eV in the final-state part alone) and 0.15 eV for Al (6%; 6 molecules; 0.09 eV in the final-state part alone). In tests on Al, Cu or Ru, a line moved by 0.02 eV on average and 0.07 at most with the holes twice as far apart, at the same coverage (6 holes, in PBEsol); by 0.01 eV on average and 0.02 at most with a finer k-mesh (6 holes, in PBEsol); by 0.04 eV on average and 0.14 at most with a cutoff of 600 eV and exact projectors (6 holes, in r²SCAN). At the top of a tall species the holes' distance moved one by 0.11 eV. No thicker slab of a metal was tested. No shift of a surface species from a free molecule was checked against measurements, and such a one also has the error of the face's vacuum level. The lines are for this coverage, and include the field of the species in the other cells. In three PBEsol tests outside metals, a quarter of the coverage moved a line by 0.14 to 0.37 eV, or 14 to 27% of the species' change to the vacuum level. A line also depends on its structure: bonds 0.02 Å shorter moved one molecule's Hf 4f by 0.22 eV.", "substrate": {"about": "Its own lines are of a hole in a supercell of 128 atoms of the bulk crystal, at the slab's calculated lattice. The scales' crystals have lattices of their own, so even a pure metal's line can differ a little from the one that sets its scale.", "binding_energy_eV": {"Ni 2p3/2": {"r²SCAN": 852.87, "RPBE": 852.87, "PBEsol": 852.87}, "Al 2p3/2": {"r²SCAN": 72.42, "RPBE": 72.48, "PBEsol": 72.46}}, "clean_face's_work_function_eV": {"r²SCAN": 4.83, "RPBE": 4.62, "PBEsol": 4.81}, "work_function_with_the_species_in_r²SCAN_eV": 3.4}, "lines": [{"line": "Ti 2p3/2", "atom": "Ti1", "which_is": "Ti in Ti(OMe)4, bonded to 4 O, and to Ni of the surface", "atoms_like_it_with_itself": 1, "bond_lengths_ang": {"O": [1.81, 1.96, 2.02, 2.06], "surface Ni": [2.29]}, "height_over_the_clean_face's_outermost_heavy_atom_ang": 2.0, "doubt": "So cases with and without spin compare poorly.", "binding_energy_eV": {"RPBE": 455.43, "PBEsol": 455.4}, "shifts": [{"from": "free Ti(OMe)4's Ti bonded to 4 O", "eV": {"RPBE": -2.32, "PBEsol": -2.1}, "initial-state_part_in_r²SCAN_eV": 1.46, "final-state_part_in_r²SCAN_eV": -3.73}], "in_r²SCAN": {"bader_charge_without_and_with_the_hole_e": [1.97, 1.6], "species'_gain_of_bader_electrons_with_the_hole": 1.2, "correction_for_the_hole's_images_already_included_eV": 0.0}}, {"line": "O 1s", "atom": "O2", "which_is": "O in Ti(OMe)4, bonded to C and Ti, and to Al of the surface", "atoms_like_it_with_itself": 3, "bond_lengths_ang": {"C": [1.43], "Ti": [2.02], "surface Al": [1.88]}, "height_over_the_clean_face's_outermost_heavy_atom_ang": 2.0, "binding_energy_eV": {"r²SCAN": 531.82, "RPBE": 531.77, "PBEsol": 531.92}, "shifts": [{"from": "free Ti(OMe)4's O bonded to C and Ti", "eV": {"r²SCAN": -0.25, "RPBE": -0.38, "PBEsol": -0.26}, "initial-state_part_in_r²SCAN_eV": 1.81, "final-state_part_in_r²SCAN_eV": -2.06}], "in_r²SCAN": {"bader_charge_without_and_with_the_hole_e": [-1.35, -0.82], "species'_gain_of_bader_electrons_with_the_hole": 0.51, "range_of_the_like_atoms'_initial-state_shifts_from_this_one_eV": [-0.2, 0.27], "correction_for_the_hole's_images_already_included_eV": -0.03}}, {"line": "C 1s", "atom": "C3", "which_is": "C in Ti(OMe)4, bonded to 3 H and O", "atoms_like_it_with_itself": 4, "bond_lengths_ang": {"H": [1.09, 1.09, 1.1], "O": [1.42]}, "height_over_the_clean_face's_outermost_heavy_atom_ang": 3.1, "binding_energy_eV": {"r²SCAN": 286.4, "RPBE": 286.33, "PBEsol": 286.28}, "shifts": [{"from": "free Ti(OMe)4's C bonded to 3 H and O", "eV": {"r²SCAN": -0.72, "RPBE": -0.88, "PBEsol": -0.8}, "initial-state_part_in_r²SCAN_eV": 1.3, "final-state_part_in_r²SCAN_eV": -2.02}], "in_r²SCAN": {"bader_charge_without_and_with_the_hole_e": [0.46, -0.61], "species'_gain_of_bader_electrons_with_the_hole": 0.55, "range_of_the_like_atoms'_initial-state_shifts_from_this_one_eV": [-0.17, 0.28], "correction_for_the_hole's_images_already_included_eV": -0.06}}, {"line": "O 1s", "atom": "O4", "which_is": "O in Ti(OMe)4, bonded to C and Ti", "atoms_like_it_with_itself": 1, "bond_lengths_ang": {"C": [1.41], "Ti": [1.81]}, "height_over_the_clean_face's_outermost_heavy_atom_ang": 3.3, "binding_energy_eV": {"r²SCAN": 531.27, "RPBE": 531.24, "PBEsol": 531.39}, "shifts": [{"from": "free Ti(OMe)4's O bonded to C and Ti", "eV": {"r²SCAN": -0.8, "RPBE": -0.92, "PBEsol": -0.8}, "initial-state_part_in_r²SCAN_eV": 1.36, "final-state_part_in_r²SCAN_eV": -2.16}], "in_r²SCAN": {"bader_charge_without_and_with_the_hole_e": [-1.14, -0.7], "species'_gain_of_bader_electrons_with_the_hole": 0.68, "correction_for_the_hole's_images_already_included_eV": -0.07}}, {"line": "Ni 2p3/2", "atom": "Ni5", "which_is": "surface Ni bonded to 6 Al and 4 Ni, and to Ti of the species", "atoms_like_it_with_itself": 1, "bond_lengths_ang": {"Al": [2.34, 2.39, 2.44, 2.53, 2.53, 2.61], "Ni": [2.69, 2.7, 2.79, 3.06], "species Ti": [2.29]}, "height_over_the_clean_face's_outermost_heavy_atom_ang": -0.3, "binding_energy_eV": {"r²SCAN": 853.39, "RPBE": 853.33, "PBEsol": 853.31}, "shifts": [{"from": "the substrate's own line", "eV": {"r²SCAN": 0.52, "RPBE": 0.46, "PBEsol": 0.43}, "initial-state_part_in_r²SCAN_eV": 0.48, "final-state_part_in_r²SCAN_eV": 0.04}], "in_r²SCAN": {"bader_charge_without_and_with_the_hole_e": [-2.13, -1.49], "correction_for_the_hole's_images_already_included_eV": 0.0}}, {"line": "Al 2p3/2", "atom": "Al6", "which_is": "surface Al bonded to 6 Ni and 3 Al, and to O of the species", "atoms_like_it_with_itself": 1, "bond_lengths_ang": {"Ni": [2.5, 2.51, 2.53, 2.55, 2.64, 2.65], "Al": [2.85, 2.93, 3.02], "species O": [1.84]}, "height_over_the_clean_face's_outermost_heavy_atom_ang": 0.2, "binding_energy_eV": {"r²SCAN": 72.76, "RPBE": 72.81, "PBEsol": 72.78}, "shifts": [{"from": "the substrate's own line", "eV": {"r²SCAN": 0.34, "RPBE": 0.33, "PBEsol": 0.32}, "initial-state_part_in_r²SCAN_eV": 0.31, "final-state_part_in_r²SCAN_eV": 0.03}], "in_r²SCAN": {"bader_charge_without_and_with_the_hole_e": [1.86, 0.54], "correction_for_the_hole's_images_already_included_eV": 0.0}}, {"line": "Al 2p3/2", "atom": "Al7", "which_is": "surface Al bonded to 6 Ni and 2 Al, and to O of the species", "atoms_like_it_with_itself": 2, "bond_lengths_ang": {"Ni": [2.5, 2.51, 2.53, 2.56, 2.71, 2.73], "Al": [2.89, 2.9], "species O": [1.88]}, "height_over_the_clean_face's_outermost_heavy_atom_ang": 0.2, "binding_energy_eV": {"r²SCAN": 72.87, "RPBE": 72.91, "PBEsol": 72.88}, "shifts": [{"from": "the substrate's own line", "eV": {"r²SCAN": 0.45, "RPBE": 0.43, "PBEsol": 0.42}, "initial-state_part_in_r²SCAN_eV": 0.46, "final-state_part_in_r²SCAN_eV": -0.01}], "in_r²SCAN": {"bader_charge_without_and_with_the_hole_e": [1.84, 0.52], "correction_for_the_hole's_images_already_included_eV": 0.0}}], "agreement_of_the_functionals": {"shifts_whose_sign_they_agree_on": 7, "shifts_whose_sign_they_disagree_on": 0, "their_mean_span": "0.11 eV, or 14% of the shifts' mean size"}, "clean_face's_top_atoms'_binding_energies_in_r²SCAN_eV": ["Al bonded to 6 Ni and 4 Al, 0.0 Å deep: 72.25", "Ni bonded to 6 Al and 4 Ni, 0.2 Å deep: 852.50", "Al bonded to 8 Ni and 6 Al, 2.1 Å deep: 72.27", "Ni bonded to 8 Al and 6 Ni, 2.1 Å deep: 852.83"], "structure": {"about": "In Å, with z along the outward normal. The atoms with lines are numbered, and the rest of the species and the slab's nearest atoms follow.", "cell_ang": [[11.43, 0.0, 0.0], [-5.715, 8.082, 0.0], [0.0, 0.0, 21.0]], "atoms": ["Ti1 0.00 0.00 0.00", "O2 -1.29 1.56 0.01", "C3 1.47 -2.47 1.04", "O4 0.99 0.74 1.33", "Ni5 0.16 0.15 -2.28", "Al6 1.52 -1.94 -1.84", "Al7 -1.37 2.11 -1.79", "C 2.35 0.89 1.67", "H 2.96 0.14 1.15", "H 2.71 1.88 1.38", "H 2.47 0.77 2.75", "C -2.26 -1.85 1.04", "O -1.35 -1.42 0.02", "H -2.48 -2.91 0.89", "H -3.19 -1.28 0.97", "H -1.80 -1.70 2.02", "C -1.62 2.38 1.12", "H -1.17 3.37 1.00", "H -1.25 1.93 2.04", "H -2.71 2.50 1.18", "O 1.35 -1.55 -0.04", "H 2.42 -3.01 0.95", "H 0.65 -3.19 1.01", "H 1.45 -1.92 1.98", "Al -1.41 -1.89 -1.85", "Al 1.54 0.13 -4.18", "Al -1.38 0.12 -4.10", "Al 1.52 2.17 -2.05", "Ni 2.95 -3.94 -2.22", "Ni 0.04 -3.92 -2.24", "Ni 0.04 4.14 -2.23", "Ni 2.95 0.13 -2.25", "Ni -2.90 0.12 -2.27", "Ni 0.08 -1.88 -4.05", "Ni 2.91 -1.90 -4.09", "Ni 0.05 2.13 -4.12", "Ni -2.78 2.14 -4.10", "Al 4.36 -1.91 -2.02", "Al -4.25 2.17 -2.02", "Al 1.49 -3.92 -4.11", "Al -1.37 4.16 -4.13", "Al -4.26 -1.92 -2.05", "Ni 2.93 4.17 -2.22"]}, "run_times": ["the ground state of a slab in VASP, in PBEsol and then RPBE and then r²SCAN (85 atoms): 1,132 s on 16 vCPUs (AMD EPYC).", "a core hole of a slab in VASP, in PBEsol and then RPBE and then r²SCAN, 7 runs (85 atoms): 814 to 1,983 s each on 16 vCPUs (AMD EPYC, Intel Xeon)."]}